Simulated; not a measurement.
{"formula": "MgAl2O4", "space_group": "Pnma", "property": "electronic permittivity and Born charges", "method": {"name": "HSE06 perturbation theory, with the ions held, on the structure from r²SCAN", "program": "dft", "known_error": "In our tests of HSE06 on 19 crystals without moments, the electronic permittivity was typically 2% from the measured one, and at worst 35% too low."}, "notes": ["The indices and the reflectance, at normal incidence, hold well below the gap and above the vibrations, and the polarisability is by Clausius and Mossotti's relation. A single permittivity is a mean over directions, and the single index and the reflectance follow from the mean electronic permittivity. The principal indices are listed lowest first, and the birefringence is their spread.", "Tensors have x along a and y in the plane of a and b, and a Born tensor is that of the atom at its site's listed position, with a row for each direction of the field. An element's sites are numbered in the structure's order.", "The structure's stability wasn't tested in HSE06.", "The remaining notes are on the crystal's structure and ground state.", "The measured crystal that matches it was made under high pressure, and may be only metastable at normal pressure.", "A real form can lie above another if it is made at high pressure or temperature. DFT can also misrank two forms, as r²SCAN puts rutile above anatase, and hcp Co above bcc.", "The gap in r²SCAN is typically 20 to 30% too narrow, by our tests."], "structure": {"cell": {"a": 8.661, "b": 2.784, "c": 9.932}, "sites": [["Mg", "4c", 0.2451, 0.25, 0.1524], ["Al", "4c", 0.0585, 0.25, 0.3834], ["Al", "4c", 0.0868, 0.25, 0.8967], ["O", "4c", 0.0883, 0.25, 0.5706], ["O", "4c", 0.2992, 0.25, 0.8315], ["O", "4c", 0.3799, 0.25, 0.5292], ["O", "4c", 0.4638, 0.25, 0.2838]], "relaxed_in": "r²SCAN", "starting_structure": "a measured one from the Crystallography Open Database"}, "values": {"electronic_permittivity": 3.07, "refractive_index": 1.75, "principal_refractive_indices": [1.746, 1.751, 1.757], "birefringence": 0.011, "reflectance_below_the_gap": 0.075, "electronic_polarisability_Å3_per_formula_unit": 5.83, "electronic_permittivity_tensor": [[3.05, 0, 0], [0, 3.09, 0], [0, 0, 3.07]], "born_charges_e": [{"site": "Mg", "mean": 2.23, "tensor": [[2.36, 0, 0.01], [0, 2.09, 0], [0.05, 0, 2.25]]}, {"site": "Al1", "mean": 2.91, "tensor": [[2.76, 0, -0.05], [0, 3.04, 0], [-0.03, 0, 2.91]]}, {"site": "Al2", "mean": 2.9, "tensor": [[2.82, 0, -0.15], [0, 3.04, 0], [-0.14, 0, 2.83]]}, {"site": "O1", "mean": -1.99, "tensor": [[-1.93, 0, -0.02], [0, -2.07, 0], [0.02, 0, -1.97]]}, {"site": "O2", "mean": -2.05, "tensor": [[-2.29, 0, -0.05], [0, -2.08, 0], [-0.06, 0, -1.79]]}, {"site": "O3", "mean": -2.0, "tensor": [[-1.92, 0, 0.03], [0, -2.1, 0], [-0.02, 0, -1.99]]}, {"site": "O4", "mean": -1.99, "tensor": [[-1.81, 0, 0.19], [0, -1.93, 0], [0.21, 0, -2.24]]}]}, "measured": ["Measured on MgAl2O4 (Fd-3m): electronic permittivity 2.96 (square of refractive index).", "Measured on MgAl2O4 (Fd-3m): electronic permittivity 3 (square of refractive index).", "Measured on MgAl2O4 (Fd-3m): electronic permittivity 2.95 (square of refractive index, labelled sodium D line).", "Measured on MgAl2O4 (spinel, Fd-3m): refractive index 1.718 (at 589 nm, red gem spinel).", "Measured on MgAl2O4 (spinel, Fd-3m): refractive index 1.718 (at 589 nm).", "Measured on MgAl2O4 (spinel, Fd-3m): refractive index 1.72 (visible light)."], "ground_state": {"method": "r²SCAN", "program": "dft", "energy_above_hull_meV_per_atom": 90, "magnetic_order": "none"}, "notes_on_the_results": {"notes": ["The remaining notes are on the crystal's structure and ground state.", "The crystal lies 90 meV per atom above another structure of this formula, a measured one (COD 9005807) in space group Fd-3m."]}, "run_times": {"this_property": ["HSE06 single point (28 atoms, 12 k-points): 19 s on 16 vCPUs (AMD EPYC).", "HSE06 DFPT permittivity and Born charges with their ground state (28 atoms, 12 k-points): 4.9 min on 16 vCPUs (AMD EPYC).", "Together these used 84 vCPU-minutes."]}}